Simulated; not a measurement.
{"formula": "CsPbPS4", "space_group": "Pnma", "property": "spin–orbit splittings at the band edges", "method": {"name": "r²SCAN with spin–orbit coupling", "program": "dft", "known_error": "In our tests on 11 semiconductors with no atom heavier than tellurium, r²SCAN's split-off energies were typically 5% under the measured ones (in Carrier and Wei, arXiv:cond-mat/0403409), while its gaps are usually too narrow, and its spin splittings have had only one test against measurement (Sakano et al., arXiv:1205.3005)."}, "notes": ["The bands, and so the gap, were made self-consistent with spin–orbit coupling, with no atom moved.", "The crystal has an inversion, which with time reversal keeps every level twofold, so no band's spins are split.", "Coordinates of k are in the reciprocal axes of the conventional cell.", "The remaining notes are on the crystal's structure and ground state.", "The gap in r²SCAN+rVV10 is typically 20 to 30% too narrow, by our tests.", "With spin–orbit coupling a gap in r²SCAN+rVV10 is usually too narrow, so it needn't be nearer the real one than the gap without."], "structure": {"cell": {"a": 17.941, "b": 6.77, "c": 6.357}, "sites": [["Cs", "4c", 0.2066, 0.25, 0.0453], ["Pb", "4c", 0.484, 0.25, 0.7907], ["P", "4c", 0.4057, 0.25, 0.2815], ["S", "4c", 0.0181, 0.25, 0.1544], ["S", "4c", 0.3439, 0.25, 0.5492], ["S", "8d", 0.1169, 0.5055, 0.6028]], "relaxed_in": "r²SCAN+rVV10", "starting_structure": "a measured one from the Crystallography Open Database"}, "values": {"r²SCAN_gap_without_the_coupling_eV": 2.71, "r²SCAN_gap_with_the_coupling_eV": 2.49, "valence_top_at": "near k = (0, 0.25, 0.5)", "conduction_bottom_at": "near k = (0.5, 0.03, 0.47)", "valence_spin_splitting_meV": 0, "valence_spin_splitting_coefficient_α_eV_Å": 0, "conduction_spin_splitting_meV": 0, "conduction_spin_splitting_coefficient_α_eV_Å": 0}, "ground_state": {"method": "r²SCAN+rVV10", "program": "dft", "energy_above_hull_meV_per_atom": 0, "magnetic_order": "none"}, "notes_on_the_results": {"notes": ["Without the coupling, neither edge is a threefold level that lies clear of the other bands, so no split-off energy is given."]}, "run_times": {"this_property": ["r²SCAN single point (28 atoms, 12 k-points): 16 s on 4 vCPUs (AMD EPYC).", "r²SCAN single point (28 atoms, 60 k-points): 13 s on 16 vCPUs (AMD EPYC).", "r²SCAN single point with band energies, 2 runs (28 atoms, 12 k-points): 14 s (bands at 20 k-points) and 17 s (bands at 34 k-points) on 16 vCPUs (AMD EPYC).", "r²SCAN single point with band energies (28 atoms, 12 k-points, bands at 6 k-points): 24 s on 4 vCPUs (AMD EPYC).", "r²SCAN+SOC single point with band energies (28 atoms, 12 k-points, with a search for the band edges over many further k-points): 36 s on 16 vCPUs (AMD EPYC).", "Together these used 24 vCPU-minutes."]}}